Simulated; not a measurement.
{"film": "amorphous In–Zn oxide (In:Zn = 1:3)", "defect": "an oxygen vacancy", "series": "Oxygen vacancies in amorphous In–Zn oxide (In:Zn = 1:3), from site to site", "method": "Plane-wave PAW DFT in our DFT code, at the one k-point (¼, ¼, ¼) and at the film's own fixed lattice. r²SCAN found the structures, with the middle of a smooth cutoff at 330 eV in the searches and then at 540 eV. HSE06, DD-PBE0 and HISS are single points at those structures, at 510 eV. DD-PBE0 has 1/ε∞ = 0.252 of exact exchange, by the film's calculated ε∞, and HISS is a double range-separated hybrid. An even number of electrons was relaxed without spin, and then tested for a lower magnetic state in r²SCAN, but in the hybrids only at saddles with a narrow gap. \"HSE06, relaxed\" is no single point, but has each structure converged again in HSE06. At each charge DFT relaxed starting structures about the site, and for a full shell that stayed there a learned potential proposed more. The lowest form at the site was taken, which needn't be the lowest in the cell. Where hops were searched, it then settled, step by step, into any lower minimum that it reaches with its electrons kept, either over less than 0.2 eV or, if that minimum is no hop away, by a way no higher than its lowest hop. Values are for the settled form unless they say otherwise. A vacancy lies at that O site of the perfect film which is left over when all O are matched to those by the least movement, so it can move while trapped electrons stay on some of the same metals. An ionised one often settles at another site, and its main level then includes that move. Annealing, which wasn't done, would let an ionised one find lower sites and the glass close up further about it, and so raise its levels. A formation energy has the Fermi level at the conduction edge, counts O from ½O₂ and H from ½H₂ at rest, and has Kumagai and Oba's correction for a charge's images. A level (q/q′) is the Fermi level at which those charges tie. Levels are counted from the same method's conduction edge in the perfect cell, with its atoms at rest, so a negative one is in the gap and a positive one in the band. That edge is at Γ, from a 2×2×2 mesh. Electrons that spread over more than a quarter of the atoms are the band's, and give no value. Atoms' shares and charges, lengths and harmonic wavenumbers are r²SCAN's. A free energy adds the ideal gas and three modes for each atom that comes or goes, and no other change in the film's vibrations or edges. To see whether the glass itself had relaxed, each full shell's form was undone, with any missing O put back in the best of up to 25 holes. A form one hop away wasn't, and may include such a gain. It's the end of one of the lowest few hops, and others may end lower. In, Ga and Zn count as bonded to O within 2.65, 2.35 and 2.5 Å, and to H within 2.45, 2.2 and 2.25. A bond to O is broken or made if it passes that by 0.15 Å on both sides. Coordinates are in Å from the O, the vacant site, the H or the middle of two H.", "film's_making": "The film is modelled by 7 cubic, periodic and stoichiometric cells of 153 atoms, with no surface and no hydrogen of their own. A learned potential cooled each from a melt, at 30 K/ps from 1,900 to 700 K, at no pressure. Most compositions were cooled more slowly, but those like this one then tend to crystallise. 3 more of this film's cells were dropped for beginning to crystallise. r²SCAN relaxed the cells to zero pressure, though a cube keeps a shear stress of about 1 GPa, and aged them: it put a vacancy (neutral, and +2) or a proton at each O, or a hydride beside each metal atom, relaxed, undid that and relaxed again, and kept any form that was over 0.04 eV lower with no O–O or metal–metal bond. A wider search can still find lower ones. A sputtered or ALD film isn't made so, and its structure may differ.", "known_errors": "At 34 sites r²SCAN's search was repeated with twice the effort and another seed. Of their 60 forms, 49 kept their energy within 0.05 eV. Seven came out lower, by up to 0.4 eV (about 30% of r²SCAN's gap), and four higher, by up to 0.75. Forms in five compositions were relaxed again in cells eight times as large, in r²SCAN at the lower cutoff and with no new search. Some bare vacancies then gave their electrons to the band, and fell by 0.4 to 1.5 eV (30% of r²SCAN's gap or more), so the small cell can hold forms that a film wouldn't. They were all three neutral ones whose filled level lay within 0.3 eV of the conduction edge, three of 13 from there to 0.7, and seven of nine at +1 within 0.6, but none of 13 deeper forms. With electrons kept at the defect, 39 levels moved by 0.05 eV (root mean square; 4% of that gap), and 81 formation energies by 0.06, but 20 others, in which more than five atoms move over 0.5 Å, by 0.18 (15%). At the same structures, 16 r²SCAN levels differed in VASP by 0.04 eV, and 40 formation energies by 0.07 (root mean squares; 3 and 5% of the gap). From each method's conduction edge, 29 levels lay on average 0.57 eV higher in r²SCAN than in the RPA with G₀W₀'s edge, and 0.40 higher in HSE06 (19 and 14% of G₀W₀'s gap). DD-PBE0's and HISS's differed from the RPA's by 2 and 5% of it (root mean squares), though their gaps are 17% wider. Where the ionised vacancy barely stays at its site, how far it settles depends on the search. ", "lab_check": "We found no measured thermodynamic level or formation energy of this defect in an amorphous film, so those and their trends with composition are unchecked. In crystalline ZnO, each method makes the vacancy deep, with no stable +1 charge, as is observed. Its filled level's depth there was 32% (1.0 eV) less than its absorption peak's energy in HSE06, which misses our bar of 0.8 eV, and 9 to 11% less in DD-PBE0 and HISS. With no bar set, 53 neutral vacancies' filled levels in amorphous InGaZnO₄ were compared with the mean optical depths of states in two sorts of transistor, which were put down to vacancies only by comparison with DFT. On average HSE06's were 17 and 31% too shallow, DD-PBE0's 36 and 13% too deep, and HISS's within 15%. HSE06's gap of amorphous InGaZnO₄ is 21% under measured ones, and DD-PBE0's and HISS's are 8 to 9% over.", "cell": {"atoms": "In18 Zn54 O81", "side_Å": 12.36, "film's_density_g/cm³": 6.03}, "site": "cell 4, site 77 (InZn3), an O that was chosen at random, apart from its cell's others", "that_O_in_the_perfect_film": {"its_metals_(and_how_many_O_each_has)": "Zn at 1.96 Å (4 O), Zn at 1.99 Å (4 O), Zn at 2.00 Å (5 O), In at 2.12 Å (5 O)", "Bader_charge_e": -1.27, "electron's_potential_energy_over_the_mean_at_O_eV": 0.0, "atoms_within_3.5_Å_xyz": "O 0.00 0.00 0.00; Zn -0.84 -1.27 1.23; Zn -1.40 0.38 -1.37; Zn 1.39 -0.99 -1.04; In 0.77 1.44 1.35; O 0.79 -1.62 2.21; O -0.60 2.15 -1.85; O 2.29 0.74 -1.68; O -2.17 0.04 1.98; O 0.45 -2.88 -0.64; O 2.79 0.60 1.32; O -2.31 -1.39 -1.66; O -1.14 2.67 1.42; Zn 1.34 2.40 -1.71; O -3.12 1.18 -0.81; O 1.58 3.04 0.29"}, "cell's_gap_eV": {"r²SCAN": 1.01, "HSE06": 2.14, "DD-PBE0": 2.85, "HISS": 3.04, "HSE06, relaxed": 2.18}, "calculated_static_permittivity_in_the_correction": 13.3, "charges": [{"charge": "+2", "starting_structures": "30, of which 3 went to another place or bonding", "has_settled_at_another_O_site": {"its_metals_(and_how_many_O_each_has)": "Zn at 1.96 Å (4 O), Zn at 1.98 Å (4 O), Zn at 2.02 Å (4 O), In at 2.07 Å (5 O)", "Bader_charge_e": -1.29, "electron's_potential_energy_over_the_mean_at_O_eV": 0.05}, "from_the_chosen_site_Å": 2.94, "film's_change": {"furthest_move": "O by 2.57 Å", "move_over_0.5_Å": "6 O and 2 Zn", "bonds_broken": "1 In–O and 7 Zn–O", "bonds_made": "2 In–O and 7 Zn–O"}, "atoms_within_3.5_Å_xyz": "Zn 1.29 -1.38 -0.39; Zn -1.00 1.76 -0.61; O 0.94 -0.97 1.67; In 0.77 1.16 1.68; Zn -1.72 -1.53 -0.29; O -1.25 1.63 1.37; O -2.16 0.08 -1.31; O 1.95 0.01 -1.64; O -0.17 -2.54 -0.88; O 1.12 2.51 0.06; O -0.39 2.10 -2.40; Zn 0.72 0.52 -3.11; In 3.00 1.47 -0.54", "formation_energy_eV": {"r²SCAN": 2.41, "HSE06": 2.68, "DD-PBE0": 3.32, "HISS": 3.76, "HSE06, relaxed": 2.71}, "of_which_the_images'_correction_in_r²SCAN_eV": 0.38, "a_lower_form_one_hop_away": {"hop": "the vacancy moves", "barrier_in_r²SCAN_eV": 0.59, "formation_energy_eV": {"r²SCAN": 2.04, "HSE06": 2.27, "DD-PBE0": 2.92, "HISS": 3.36, "HSE06, relaxed": 2.31}}, "formation_energy_at_the_chosen_site,_before_it_settles_eV": {"r²SCAN": 2.64, "HSE06": 2.93, "DD-PBE0": 3.57, "HISS": 4.09, "HSE06, relaxed": 2.96}}, {"charge": "+1", "starting_structures": "5, of which 5 gave electrons to the conduction band", "no_form": "r²SCAN found none here, and the hybrids weren't tried."}, {"charge": "0", "starting_structures": "33, of which 10 gave electrons to the conduction band", "trapped_electrons": {"of_the_highest_filled_level": "In with 4 O has 18% (and gains 0.62 e), Zn with 3 O has 12% (and gains 0.31 e), Zn with 4 O has 5% (and gains 0.11 e)", "closest_of_those_metals": "In–Zn at 2.74 Å, against 3.15 in the perfect film"}, "film's_change": {"furthest_move": "Zn by 0.44 Å", "bonds_made": "1 Zn–O"}, "atoms_within_3.5_Å_xyz": "Zn -0.76 -1.06 1.12; In 0.72 1.24 1.23; Zn 1.44 -1.02 -1.07; Zn -1.58 0.33 -1.77; O -0.61 2.05 -1.81; O 2.21 0.70 -1.62; O 0.79 -1.62 2.17; O 0.46 -2.73 -0.64; O -2.17 0.08 1.97; O 2.86 0.56 1.32; Zn 1.32 2.42 -1.67; O -2.33 -1.46 -1.69; O -1.22 2.70 1.45; O 1.55 2.97 0.33; O -3.16 1.14 -0.86", "trapped_electrons'_Kohn–Sham_level_eV": {"r²SCAN": -0.12, "HSE06": -0.63, "DD-PBE0": -1.28, "HISS": -1.04, "HSE06, relaxed": -0.76}, "formation_energy_eV": {"r²SCAN": 3.82, "HSE06": 3.63, "DD-PBE0": 3.66, "HISS": 4.16, "HSE06, relaxed": 3.63}, "a_lower_form_one_hop_away": {"hop": "the vacancy moves", "barrier_in_r²SCAN_eV": 1.36, "formation_energy_eV": {"r²SCAN": 3.24, "HSE06": 3.04, "DD-PBE0": 3.06, "HISS": 3.44, "HSE06, relaxed": 3.03}}}], "level_(+2/0)_from_the_conduction_edge_eV": {"r²SCAN": 0.71, "HSE06": 0.48, "DD-PBE0": 0.17, "HISS": 0.2, "HSE06, relaxed": 0.46}, "that_level_with_the_lower_forms_one_hop_away_eV": {"r²SCAN": 0.6, "HSE06": 0.38, "DD-PBE0": 0.07, "HISS": 0.04, "HSE06, relaxed": 0.36}, "stable_charge_at_the_conduction_edge,_before_any_hop": {"r²SCAN": "+2", "HSE06": "+2", "DD-PBE0": "+2", "HISS": "+2", "HSE06, relaxed": "+2"}, "those_methods_agree_on_it": true, "levels_with_every_charge_at_the_chosen_site_eV": {"(+2/0)": {"r²SCAN": 0.59, "HSE06": 0.35, "DD-PBE0": 0.05, "HISS": 0.04, "HSE06, relaxed": 0.33}}, "notes": ["At charge +2, it settled further once its search was pooled with another in this cell.", "At charge +2, the film doesn't go back once the defect is undone, but in r²SCAN stays 0.23 eV over where it began.", "At charge 0, in r²SCAN, the highest filled level lies over the conduction edge or within 0.3 eV of it, so in a larger cell the band may take its electrons."], "note_on_the_runs": "A run of rough relaxations has up to four, with the time of all and the steps of the longest.", "run_times": ["rough r²SCAN relaxations of a search, in our DFT code, 42 runs (152 to 153 atoms): 59 to 571 s each on 8 vCPUs (AMD EPYC, Intel Xeon).", "relaxations with a learned potential, and not DFT, 2 runs (152 atoms): 3 to 6 s each on one shared H100.", "rough r²SCAN relaxations of a search, in our DFT code, 9 runs (152 to 153 atoms): 129 to 1,364 s each on 4 vCPUs (AMD EPYC, AMD EPYC 9755, Intel Xeon).", "r²SCAN relaxation and single point, in our DFT code, 4 runs (152 to 153 atoms): 110 to 199 s each on 8 vCPUs (AMD EPYC, AMD EPYC 9755).", "single points in HSE06, DD-PBE0, HISS, with the search for lower states, in our DFT code (152 atoms): 35 s on one H100.", "HSE06 relaxation and single point, in our DFT code (152 atoms): 19 s on one H100.", "single points in HSE06, DD-PBE0, HISS, with the search for lower states, in our DFT code, 3 runs (152 to 153 atoms): 33 to 40 s each on one H200.", "HSE06 relaxation and single point, in our DFT code, 3 runs (152 to 153 atoms): 17 to 26 s each on one H200.", "the molecule O₂ in each method, in our DFT code (2 atoms): 72 s on one H200.", "r²SCAN force constants by finite differences, in our DFT code (153 atoms): 119 s on 8 vCPUs (AMD EPYC).", "rough r²SCAN relaxations of a search, in our DFT code (153 atoms): 7 s on one H200.", "r²SCAN relaxation and single point, in our DFT code (153 atoms): 16 s on one H200.", "single points in r²SCAN, HSE06, DD-PBE0, HISS, with the search for lower states, in our DFT code (153 atoms): 109 s on one H200.", "single points in HSE06, with the search for lower states, in our DFT code (153 atoms): 31 s on one H200."]}